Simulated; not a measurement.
{"step": "Ta(N(CH3)2)3N* → Ta(N(CH3)2)3* + N*", "face": "ε-TaN(10-11)", "about": "Part of a network of reactions for the thermal atomic layer deposition of TaN on itself. The slab was cut from the crystal at rev-vdW-DF2's lattice (a = 5.210, c = 2.913 Å), and is 9.2 Å thick, with its lowest 58% of atoms held and N outermost. In rev-vdW-DF2 it had the lowest surface energy of 12 endings with the film's own formula, of 4 low-index faces that aren't polar, each in its smallest cell. In rev-vdW-DF2's tests of this slab with Cl, CO and an adatom, a finer k-mesh than the energies' moved an energy of adsorption by up to 0.02 eV (0.7%), a wider cell (where the site was the same) by 0.006 eV (0.3%), and more held layers by 0.03 eV (1.1%), where the percentages are of those energies' mean size. Vibrations are taken on a rigid slab, so by the reduced mass the stretch of a bond to one of its N, other than H's, can be a quarter or more too low. The film is taken to be this form of the crystal, though it may grow in another, or be amorphous.", "method": "Plane-wave PAW DFT in our DFT code. rev-vdW-DF2 made the structures and vibrations, from starts that learned potentials proposed, and r²SCAN+rVV10, optB88-vdW and RPBE are single points on those structures. optB88-vdW is close kin to rev-vdW-DF2, so their agreement shows little, and RPBE has no dispersion, so it binds large fragments too weakly. A star marks what is adsorbed. Each fragment is alone in its cell on a clean face, where a film that grows is crowded and rough. Energies are electronic, with no zero-point energy unless they say so. The slab is Ta84N84, with its lowest 98 atoms held, in a cell of 1.96 nm² by 27.5 Å, with a dipole correction. Its k-mesh is 2×2 shifted for structures and 2×2 shifted for energies, which are extrapolated from a Gaussian smearing of 0.2 eV. Each energy had a search for lower electronic states. rev-vdW-DF2's also tested for a magnet, and the other methods have spin only where it found one. Wavenumbers are with the slab held still, so by the reduced mass the stretch of a bond to one of its atoms is too low, by up to about half where that atom is much the lighter. Reactants and products are each at their lowest found, and apart, from runs that aren't among those timed here. Atoms count as bonded within 1.22 times the sum of their covalent radii plus 0.1 Å, and hollows of different stacking aren't told apart.", "search": "The learned potential PET-MAD began 18 scans and 40 guesses with the bonds half made, and refined the lowest, which it also tried at 24 other places. Another learned potential climbed from 32 copies of the lowest tops. DFT tried 3 of the lowest paths, and a lower one may exist. Moves between sites and conformers are taken to be faster than the step. One calculator jumped between all these structures, which is the likely cause of any warning on its trajectory's energy.", "known_errors": ["Against 15 barriers of small molecules on Ru, Rh, Ir and NiAl, derived from measurements (three are those of functionals that match molecular beams, one of them RPBE), the mean absolute error was 0.41 eV (46% of the mean size) in rev-vdW-DF2, 0.50 (55%) in r²SCAN+rVV10, 0.35 (39%) in optB88-vdW and 0.16 (18%) in RPBE. On average rev-vdW-DF2 put the 7 from the gas 0.56 eV (77%) too low, the 5 splittings on the surface 0.29 eV (31%) too low and the 3 recombinations 0.28 eV (22%) too high. In rev-vdW-DF2, 29 differences between them of over 0.2 eV (0.87 on average) were 58% off, and 86% had the right sign. So rev-vdW-DF2 missed our pass mark (0.2 eV and 25%, with differences under 50% off and 85% right in sign). RPBE met it. Trends between faces are barely tested. No measured case had a halogen, a precursor or a large ligand, or was on Mo or a silicide.", "In all 26 whole reactions that were checked against tabulated enthalpies (of metal halides, carbonyls and RuO₄), all four methods put the way from the gaseous precursor to the film too far uphill, by a mean 1.6 to 1.9 eV a molecule (47% to 57% of the mean size). Their spread doesn't show this error, and how it's shared among the steps is unknown.", "A random 162 steps were searched again on PET-MAD alone, about three times as hard and from another seed. In rev-vdW-DF2 its top was over 0.1 eV lower (about 14% of a typical barrier) in 24, and that much higher in 11. Only 10 of the lower ones were converged saddles that lead to the products, and those were at most 0.5 eV lower.", "As a test of the program alone, VASP made r²SCAN+rVV10 single points on the same structures for 1099 steps of smaller fragments without spin. Its barriers differed from our DFT code's by a mean 0.004 eV (0.6% of their mean size), and by at most 0.03."], "outcome": "The top is a saddle that was converged on DFT's forces, with a negative curvature along its mode. DFT relaxations from its two sides gave the structures before and after it. Those could stop at 0.05 eV/Å, so either may be a shelf and no true minimum.", "reaction_energy_eV": {"rev-vdW-DF2": 0.71, "r²SCAN+rVV10": 0.79, "optB88-vdW": 0.69, "RPBE": 0.79, "range": "0.10 eV, 13% of their mean size (0.10 eV without RPBE)", "signs": "agree"}, "in_rev-vdW-DF2": {"apart": {"Ta(N(CH3)2)3N*": "Ta to 1 N and 2 Ta; H to 1 Ta; N to 1 Ta; N to 2 Ta", "Ta(N(CH3)2)3*": "Ta to 1 N and 4 Ta; N to 1 Ta (×2)", "N*": "N to 3 Ta"}, "along_the_path": {"before": {"eV_against_the_top_on_the_structures_mesh": -2.08, "parting_Ta1–N29_Å": 1.89, "bonded": "Ta to 1 N and 2 Ta; N to 1 Ta; N to 2 Ta"}, "top": {"eV_against_the_top_on_the_structures_mesh": 0.0, "parting_Ta1–N29_Å": 3.33, "bonded": "Ta to 1 N and 3 Ta; N to 1 Ta; N to 3 Ta"}, "after": {"eV_against_the_top_on_the_structures_mesh": -0.3, "parting_Ta1–N29_Å": 4.36, "bonded": "Ta to 1 N and 2 Ta; N to 1 Ta; N to 3 Ta"}}, "at_the_top": {"bonds_to_the_slab_Å": {"Ta1–N(s)": [1.94], "Ta1–Ta(s)": [3.08, 3.46, 3.63], "N24–Ta(s)": [2.31], "N29–Ta(s)": [1.97, 2.13, 2.54]}, "own_bonds_Å": {"Ta1–N6": 1.96, "C2–N6": 1.45, "N6–C7": 1.46, "Ta1–N15": 1.98, "C11–N15": 1.46, "N15–C16": 1.47, "Ta1–N24": 2.13, "C20–N24": 1.49, "N24–C25": 1.49}, "bader_charge_e": -0.59, "bader_charges_e": {"Ta1": 2.26, "C2": 0.34, "N6": -1.16, "C7": 0.32, "C11": 0.31, "N15": -1.15, "C16": 0.33, "C20": 0.29, "N24": -1.2, "C25": 0.26, "N29": -1.43}, "work_function_eV": {"clean": 4.27, "with_it": 3.24}, "d_band_centre_of_the_bonded_atoms_when_clean_eV": 0.92, "largest_move_of_a_slab_atom_Å": 0.18, "wavenumbers_cm-1": "22i 37 48 65 69 102 110 120 124 144 169 177 181 195 197 217 229 231 253 258 264 286 289 307 314 318 355 398 402 499 544 549 600 884 928 937 998 1027 1037 1053 1056 1072 1086 1106 1109 1111 1124 1134 1203 1229 1245 1373 1380 1384 1402 1405 1406 1408 1412 1418 1420 1423 1426 1435 1437 1442 1451 1452 1459 2828 2870 2880 2892 2897 2897 2920 2936 2941 2948 2954 2957 2959 2981 3013 3015 3046 3055"}}, "notes": ["Whatever has over nine atoms other than H is in a wider cell than the rest. Each energy is taken against its own cell's clean slab."], "run_times": ["a search for a fragment's poses with the learned potential PET-MAD (197 atoms): 2,146 s on 16 vCPUs (AMD EPYC).", "a search for a step's saddles with the learned potential PET-MAD (197 atoms): 3,167 s on 16 vCPUs (Intel Xeon).", "rev-vdW-DF2 search for a saddle and its ends in our DFT code, with the learned potential PET-MAD choosing the steps, 2 runs (197 atoms): 7,555 to 10,451 s each on 16 vCPUs (AMD EPYC, Intel Xeon).", "rev-vdW-DF2 relaxation of a slab in our DFT code (168 atoms): 202 s on 16 vCPUs (Intel Xeon).", "a run of our DFT code that needed more memory, 2 runs (168 to 197 atoms): 312 to 343 s each on 16 vCPUs (AMD EPYC).", "rev-vdW-DF2 single point on a slab in our DFT code, with a search for lower electronic states, 2 runs (168 to 197 atoms): 782 to 890 s each on 32 vCPUs (AMD EPYC).", "r²SCAN+rVV10 single point on a slab in our DFT code, with a search for lower electronic states, 2 runs (168 to 197 atoms): 1,000 to 1,771 s each on 16 vCPUs (Intel Xeon).", "optB88-vdW single point on a slab in our DFT code, with a search for lower electronic states, 2 runs (168 to 197 atoms): 292 to 496 s each on 16 vCPUs (AMD EPYC, Intel Xeon).", "RPBE single point on a slab in our DFT code, with a search for lower electronic states, 2 runs (168 to 197 atoms): 351 to 431 s each on 16 vCPUs (Intel Xeon).", "rev-vdW-DF2 single point on a slab in our DFT code, with a search for lower electronic states (168 atoms): 192 s on 16 vCPUs (AMD EPYC).", "searches for saddles and their ends with a learned potential, and not DFT (197 atoms): 33 s on one shared H100.", "rev-vdW-DF2 force constants of an adsorbate by finite differences in our DFT code, 5 runs (197 atoms): 3,765 to 16,003 s each on 16 vCPUs (AMD EPYC, Intel Xeon)."]}